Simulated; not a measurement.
{"formula": "VOF3", "space_group": "P1", "property": "spin–orbit splittings at the band edges", "method": {"name": "r²SCAN with spin–orbit coupling", "program": "dft", "known_error": "In our tests on 11 semiconductors with no atom heavier than tellurium, r²SCAN's split-off energies were typically 5% under the measured ones (in Carrier and Wei, arXiv:cond-mat/0403409), while its gaps are usually too narrow, and its spin splittings have had only one test against measurement (Sakano et al., arXiv:1205.3005)."}, "notes": ["The bands, and so the gap, were made self-consistent with spin–orbit coupling, with no atom moved.", "Coordinates of k are in the reciprocal axes of the conventional cell.", "The remaining notes are on the crystal's structure and ground state.", "In our tests on thirteen oxides of pentavalent V, the gap in r²SCAN was from 13% narrower than the measured one to 30% wider, and more often wider."], "caution": "The crystal's structure or ground state is in some doubt; see the notes after the results.", "structure": {"cell": {"a": 5.564, "b": 4.798, "c": 9.208, "alpha": 79.87, "beta": 87.47, "gamma": 88.36}, "sites": [["V", "1a", 0, 0, 0], ["V", "1a", 0.0163, 0.5058, 0.5045], ["V", "1a", 0.4448, 0.7501, 0.752], ["V", "1a", 0.5152, 0.2526, 0.2513], ["O", "1a", 0.2005, 0.0944, 0.0936], ["O", "1a", 0.2178, 0.6027, 0.6022], ["O", "1a", 0.2254, 0.8507, 0.8512], ["O", "1a", 0.7237, 0.3443, 0.3402], ["F", "1a", -0.0426, 0.6428, 0.0694], ["F", "1a", -0.012, 0.1448, 0.5681], ["F", "1a", 0.2472, 0.3535, 0.3558], ["F", "1a", 0.4779, 0.8943, 0.3208], ["F", "1a", 0.4673, 0.3877, 0.814], ["F", "1a", 0.4686, 0.5342, 0.1072], ["F", "1a", 0.4738, 1.0259, 0.6034], ["F", "1a", 0.721, 0.1006, 0.0982], ["F", "1a", 0.747, 0.5954, 0.5942], ["F", "1a", 0.6951, 0.8361, 0.8411], ["F", "1a", 0.9568, 0.2818, 0.8554], ["F", "1a", 0.9906, 0.7812, 0.3559]], "relaxed_in": "r²SCAN+rVV10", "starting_structure": "a calculated one from the Materials Project"}, "values": {"r²SCAN_gap_without_the_coupling_eV": 3.39, "r²SCAN_gap_with_the_coupling_eV": 3.39, "valence_top_at": "zone-boundary point k = (0.5, 0.5, 0)", "conduction_bottom_at": "zone-boundary point k = (0.5, 0.5, 0)", "valence_spin_splitting_meV": 0, "valence_spin_splitting_coefficient_α_eV_Å": "under 0.05", "conduction_spin_splitting_meV": 0, "conduction_spin_splitting_coefficient_α_eV_Å": "under 0.05"}, "ground_state": {"method": "r²SCAN+rVV10", "program": "dft", "energy_above_hull_meV_per_atom": 16, "magnetic_order": "none"}, "notes_on_the_results": {"notes": ["Without the coupling, neither edge is a threefold level that lies clear of the other bands, so no split-off energy is given.", "Spins at the valence edge: the band's two branches lie within 1 meV of each other. Near the zone-boundary point k = (0.5, 0.5, 0) they have no splitting that is linear in k, or one with a coefficient under 0.05 eV Å.", "Spins at the conduction edge: the band's two branches lie within 1 meV of each other. Near the zone-boundary point k = (0.5, 0.5, 0) they have no splitting that is linear in k, or one with a coefficient under 0.05 eV Å. The fit gives about 0.010, which is too small to be resolved here.", "The remaining notes are on the crystal's structure and ground state.", "The crystal's relaxation moved far from the starting structure.", "The crystal lies 16 meV per atom above another structure of this formula, one from our own calculations in space group P2_1/c."]}, "run_times": {"this_property": ["r²SCAN single point (20 atoms, 40 k-points): 27 s on 4 vCPUs (Intel Xeon).", "r²SCAN single point (20 atoms, 160 k-points): 22 s on 16 vCPUs (Intel Xeon).", "r²SCAN single point with band energies, 2 runs (20 atoms, 40 k-points): 8 s (bands at 38 k-points) and 13 s (bands at 153 k-points) on 16 vCPUs (Intel Xeon).", "r²SCAN+SOC single point with band energies (20 atoms, 40 k-points, with a search for the band edges over many further k-points): 1.7 min on 16 vCPUs (Intel Xeon).", "Together these used 40 vCPU-minutes."]}}